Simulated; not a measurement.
{"step": "TiCl4* → TiCl3* + Cl*", "covered_by": "N(CH3)2*, 5 in the cell, or 3.7 a nm²", "face": "C54-TiSi₂(111)", "about": "Part of a network of reactions for the thermal atomic layer deposition of TiSi2 on itself. The slab was cut from the crystal at rev-vdW-DF2's lattice (a = 4.805, b = 8.267, c = 8.541 Å), and is 6.9 Å thick, with its lowest 42% of atoms held and Si outermost. In rev-vdW-DF2 it had the lowest surface energy of 26 endings of 9 low-index faces that aren't polar, each in its smallest cell, at chemical potentials midway between those of the film's equilibria with its two neighbouring solids. In rev-vdW-DF2's tests of this slab with Cl, CO and an adatom, a finer k-mesh than the energies' moved an energy of adsorption by up to 0.01 eV (1.1%), a wider cell (where the site was the same) by 0.006 eV (0.5%), and more held layers by 0.04 eV (3.5%), where the percentages are of those energies' mean size. The film is taken to be this form of the crystal, though it may grow in another, or be amorphous.", "method": "Plane-wave PAW DFT in our DFT code. rev-vdW-DF2 made the structures and vibrations, from starts that learned potentials proposed, and r²SCAN+rVV10, optB88-vdW and RPBE are single points on those structures. optB88-vdW is close kin to rev-vdW-DF2, so their agreement shows little. RPBE has no dispersion, so it binds large fragments too weakly, to the slab and to each other. A star marks what is adsorbed. Energies are electronic, with no zero-point energy unless they say so. PET-MAD ran with D3 dispersion. The slab is Ti24Si48, with its lowest 30 atoms held, in a cell of 1.36 nm² by 27.5 Å, with a dipole correction. Its k-mesh is 2×2 shifted for structures and 3×3 for energies, which are extrapolated from a Gaussian smearing of 0.2 eV. Each energy had a search for lower electronic states. rev-vdW-DF2's also tested for a magnet, and the other methods have spin only where it found one. In a bond or a structure the slab's atoms are marked (s) and the layer's (l), and z is from the slab's highest atom under the layer alone. Atoms count as bonded within 1.22 times the sum of their covalent radii plus 0.1 Å, and hollows of different stacking aren't told apart. Wavenumbers are with the slab held still, so by the reduced mass the stretch of a bond to one of its atoms is too low, by up to about half where that atom is much the lighter. The layer is held still too, so the stretch of a heavy atom's bond to one of its light atoms can be several times too low. The layer's copies are spectators, and whatever the equation names is added to them. Every structure has that same count, which stay whole on the slab but are arranged anew, and its energy is taken against the layer alone, as its own search arranged it, which needn't be the lowest way. What is added can squeeze the spectators into the rest of a small cell, which can cost more than on a wide face at this coverage. Only a metal atom that is added, bare or in a complex, may bond to spectators, and not if one of its ligands is their like. Any other bond to one counts as another species, and so as another step. Whether such a layer would form, or last at a process's temperature, isn't tested here. Each reactant and product is at its lowest found, in a cell of its own with the whole layer. But TiCl4* was sought by landing the free molecule, so a lower form may lie behind a barrier. A path may pass through such a form, and the values still count from the given one.", "the_layer_alone_in_rev-vdW-DF2": {"copies_by_their_bonds": {"N to 1 Si and 1 Ti": 3, "N to 1 Si": 2}}, "search": "The learned potential PET-MAD began 18 scans and 40 guesses with the bonds half made, tried tops in 80 further arrangements of the spectators, and refined the lowest. DFT tried 3 of its lowest paths, and a lower one may exist. Moves between sites, of the spectators too, are taken to be faster than the step.", "known_errors": ["Against 15 barriers of small molecules on Ru, Rh, Ir and NiAl, derived from measurements (three are those of functionals that match molecular beams, one of them RPBE), the mean absolute error was 0.41 eV (46% of the mean size) in rev-vdW-DF2, 0.50 (55%) in r²SCAN+rVV10, 0.35 (39%) in optB88-vdW and 0.16 (18%) in RPBE. On average rev-vdW-DF2 put the 7 from the gas 0.56 eV (77%) too low, the 5 splittings on the surface 0.29 eV (31%) too low and the 3 recombinations 0.28 eV (22%) too high. In rev-vdW-DF2, 29 differences between them of over 0.2 eV (0.87 on average) were 58% off, and 86% had the right sign. So rev-vdW-DF2 missed our pass mark (0.2 eV and 25%, with differences under 50% off and 85% right in sign). RPBE met it. Trends between faces are barely tested. No measured case had a halogen, a precursor or a large ligand, or was on Mo or a silicide.", "In all 26 whole reactions that were checked against tabulated enthalpies (of metal halides, carbonyls and RuO₄), all four methods put the way from the gaseous precursor to the film too far uphill, by a mean 1.6 to 1.9 eV a molecule (47% to 57% of the mean size). Their spread doesn't show this error, and how it's shared among the steps is unknown.", "That check is of clean faces. Among spectators only two values were checked, water's binding among O on Ru and CO's barrier to burning among O on Rh (with 0.44 of a layer, against the measured 0.5), and the mean absolute error was 0.18 eV (20% of the mean size) in rev-vdW-DF2, 0.33 (37%) in r²SCAN+rVV10, 0.18 (21%) in optB88-vdW and 0.27 (30%) in RPBE. These are too few for a pass.", "A lower arrangement may exist. A fragment that is no step's reactant has seldom had such a start.", "Of 161 random states and tops on covered faces, a search twice as long from another seed found one lower by over 0.1 eV for 29 (18%), by 1.12 eV at most, and only a higher one for 25. It found one for 1 of the 2 that had none.", "In 14 random cases with no spin in the narrower cells, VASP's r²SCAN+rVV10 gave the saddles' heights over their two ends within 0.008 eV of this program's on average (1.0% of their mean size), and 0.04 eV at worst."], "outcome": "The top is a saddle that was converged on DFT's forces, with a negative curvature along its mode. DFT relaxations from its two sides gave the structures before and after it. Those could stop at 0.05 eV/Å, so either may be a shelf and no true minimum.", "top_above_the_reactants_eV": {"covered": {"rev-vdW-DF2": 1.26, "r²SCAN+rVV10": 1.17, "optB88-vdW": 1.25, "RPBE": 2.7, "range": "1.53 eV, 96% of their mean size (0.09 eV without RPBE)"}, "clean": {"rev-vdW-DF2": 0.25, "r²SCAN+rVV10": 0.24, "optB88-vdW": 0.21, "RPBE": -0.05}}, "top_above_the_free_molecule_eV": {"covered": {"rev-vdW-DF2": 0.59, "r²SCAN+rVV10": 0.41, "optB88-vdW": 0.38, "RPBE": 2.66, "range": "2.28 eV, 226% of their mean size (0.21 eV without RPBE)", "signs": "agree"}, "clean": {"rev-vdW-DF2": -0.52, "r²SCAN+rVV10": -0.52, "optB88-vdW": -0.58, "RPBE": 0.63}}, "rise_of_the_top_from_the_clean_face_eV": {"rev-vdW-DF2": 1.1, "r²SCAN+rVV10": 0.94, "optB88-vdW": 0.96, "RPBE": 2.03, "range": "1.09 eV, 87% of their mean size (0.16 eV without RPBE)", "signs": "agree"}, "rates": {"about": "By transition-state theory, at kT/h over the highest in free energy of the top and the two sides, with no tunnelling, diffusion or count of equivalent paths. Where two fragments meet, a constant is per site, and is to be multiplied by both coverages. The adsorbate's atoms vibrate harmonically on a rigid slab, with imaginary modes and those under 50 cm⁻¹ raised to that, which understates the entropy of what is loosely bound. They leave out the layer's own vibrations and the entropy of its arrangements. The products apart have no energy here, so no rise to them is counted.", "°C": [200, 300, 400], "forward": {"rev-vdW-DF2_zero_point_change_to_the_top_eV": 0.0, "rev-vdW-DF2_prefactor_over_the_top_at_300_°C_per_s": "8.2e+10", "log10_rate_constant_per_s": {"rev-vdW-DF2": [-2.5, -0.2, 1.4], "r²SCAN+rVV10": [-1.6, 0.6, 2.1], "optB88-vdW": [-2.4, -0.1, 1.5], "RPBE": [-17.9, -12.9, -9.3], "range": [16.3, 13.5, 11.4], "range_without_RPBE": [0.9, 0.8, 0.7]}}, "from_the_gas": {"about": "Of an ideal gas that is trapped at every collision, and then either leaves or takes this step, on 15 sites a nm². It assumes a free way to where the path begins, which may be a ready hole in the layer, so the real chance may be orders of magnitude lower.", "collisions_per_site_and_s_at_10_Pa": [5900.0, 5300.0, 4900.0], "log10_chance_per_collision_if_the_way_in_is_free": {"rev-vdW-DF2": [-11.4, -10.1, -9.2], "r²SCAN+rVV10": [-9.6, -8.6, -7.9], "optB88-vdW": [-9.2, -8.3, -7.7], "RPBE": [-33.5, -28.3, -24.7], "range": [24.3, 20.0, 17.0], "range_without_RPBE": [2.2, 1.8, 1.5]}}}, "in_rev-vdW-DF2": {"apart": {"TiCl4*": "it lies clear of the slab", "Cl*": "Cl to 1 Si"}, "along_the_path": {"before": {"eV_against_the_top_on_the_structures_mesh": -0.58, "parting_Ti1–Cl3_Å": 2.25, "bonded": "Ti to 1 Si; Cl to 1 Ti"}, "top": {"eV_against_the_top_on_the_structures_mesh": 0.0, "parting_Ti1–Cl3_Å": 3.52, "bonded": "Ti to 1 Si; Cl to 1 Si; Cl to 1 Ti"}, "after": {"eV_against_the_top_on_the_structures_mesh": -0.14, "parting_Ti1–Cl3_Å": 4.7, "bonded": "Ti to 1 Si; Cl to 1 Si and 1 Ti; Cl to 1 Ti"}}, "at_the_top": {"bonds_to_the_slab_Å": {"Ti1–Si(s)": [2.58], "Cl3–Si(s)": [2.2], "Cl5–Ti(s)": [2.74]}, "own_bonds_Å": {"Ti1–Cl2": 2.21, "Ti1–Cl4": 2.25, "Ti1–Cl5": 2.25}, "bader_charge_e": -0.89, "bader_charges_e": {"Ti1": 1.62, "Cl2": -0.56, "Cl3": -0.74, "Cl4": -0.59, "Cl5": -0.62}, "work_function_eV": {"the_layer_alone": 3.29, "with_it": 4.19}, "moment_of_the_cell_μB": 0.59, "wavenumbers_cm-1": "43i 65 66 80 93 104 122 140 141 147 167 250 357 402 426", "to_the_nearest_spectators_Å": ["Cl5–H(l) 2.53", "Cl3–N(l) 3.03", "Cl5–N(l) 3.15"], "structure_Å": "Ti1 0.00 0.00 2.23; Cl2 0.17 -1.82 3.48; Cl3 -3.26 1.29 1.92; Cl4 -0.43 1.59 3.76; Cl5 2.06 0.53 1.50; Si(s) -0.58 -0.79 -0.16; Si(s) -3.23 2.45 0.05; Ti(s) 1.29 0.80 -1.12; H(l) 4.42 0.10 2.30; N(l) -2.70 4.05 0.80; N(l) 3.14 3.48 1.32"}}, "notes": ["TiCl4* is bound differently on the clean face (Ti to 2 Si and 1 Ti; Cl to 1 Ti (×2)), so the two faces' values are of unlike states.", "Where a top lies below the reactants or the products, the barrier is only the rise to the higher of those."], "notes_on_the_results": {"doubts": ["The top, with the layer, moves an atom of the slab by about 0.85 Å, so it doesn't simply lie on the face as that was cut."]}, "run_times": ["a search for a fragment's layers with the learned potential PET-MAD (180 atoms): 5,243 s on 16 vCPUs (AMD EPYC).", "anneals by molecular dynamics, and relaxations with a learned potential, and not DFT (117 atoms): 127 s on one shared H100.", "relaxations with a learned potential, and not DFT (117 atoms): 2 s on one shared H100.", "rev-vdW-DF2 relaxation of a slab in our DFT code, 5 runs (117 atoms): 136 to 201 s each on 16 vCPUs (AMD EPYC, Intel Xeon).", "rev-vdW-DF2 single point on a slab in our DFT code, with a search for lower electronic states, 3 runs (117 atoms): 24 to 427 s each on 16 vCPUs (AMD EPYC, Intel Xeon).", "a search for a fragment's poses with the learned potential PET-MAD (77 atoms): 620 s on 16 vCPUs (AMD EPYC).", "a search for a step's saddles with the learned potential PET-MAD, 2 runs (77 to 122 atoms): 496 to 2,620 s each on 16 vCPUs (AMD EPYC, Intel Xeon).", "a search for a fragment's poses among spectators with the learned potential PET-MAD (122 atoms): 1,139 s on 16 vCPUs (Intel Xeon).", "rev-vdW-DF2 search for a saddle and its ends in our DFT code, with the learned potential PET-MAD choosing the steps (122 atoms): 7,761 s on 16 vCPUs (Intel Xeon).", "r²SCAN+rVV10 single point on a slab in our DFT code, with a search for lower electronic states (117 atoms): 289 s on 16 vCPUs (Intel Xeon).", "optB88-vdW single point on a slab in our DFT code, with a search for lower electronic states (117 atoms): 151 s on 16 vCPUs (Intel Xeon).", "RPBE single point on a slab in our DFT code, with a search for lower electronic states (117 atoms): 59 s on 16 vCPUs (Intel Xeon).", "rev-vdW-DF2 single point on a slab in our DFT code, with a search for lower electronic states (122 atoms): 280 s on 32 vCPUs (Intel Xeon).", "r²SCAN+rVV10 single point on a slab in our DFT code, with a search for lower electronic states (122 atoms): 315 s on 32 vCPUs (AMD EPYC).", "optB88-vdW single point on a slab in our DFT code, with a search for lower electronic states (122 atoms): 171 s on 32 vCPUs (AMD EPYC).", "RPBE single point on a slab in our DFT code, with a search for lower electronic states (122 atoms): 363 s on 32 vCPUs (Intel Xeon).", "rev-vdW-DF2 force constants of an adsorbate by finite differences in our DFT code (122 atoms): 832 s on 16 vCPUs (AMD EPYC)."]}